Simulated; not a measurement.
{"formula": "CeRh3B", "space_group": "Pm-3m", "property": "magnetocrystalline anisotropy and orbital moments", "method": {"name": "r²SCAN with spin–orbit coupling, by second variation with a local stand-in for r²SCAN's exchange–correlation kernel in the spins' response", "program": "dft", "known_error": "Our tests hardly cover such a crystal, and so don't give its error."}, "notes": ["None of the figures below is given as a value, since its Ce has a 4f moment, which semilocal functionals spread into a band, so that in our tests on CeRh₃B₂ and CePd₂Al₃, of three such metals, PBE's easy direction was wrong.", "The finest k-mesh has 500 points, with 53 empty bands and a smearing of 0.1 eV.", "By its cubic symmetry the crystal has no anisotropy of second order.", "The remaining notes are on the crystal's structure and ground state.", "r²SCAN leaves the 4f electron of trivalent Ce at the Fermi level, which can make an insulator a metal. A partly filled 4f shell has several states in r²SCAN, and a calculation can end in one that is up to 0.1 eV per atom above the lowest."], "caution": "The crystal's structure or ground state is in some doubt; see the notes after the results.", "values": {"anisotropy_constant_MJ_per_m3": null}, "structure": {"cell": {"a": 4.208}, "sites": [["Ce", "1a", 0, 0, 0], ["Rh", "3c", 0, 0.5, 0.5], ["B", "1b", 0.5, 0.5, 0.5]], "relaxed_in": "r²SCAN", "starting_structure": "a measured one from the Crystallography Open Database"}, "ground_state": {"method": "r²SCAN", "program": "dft", "energy_above_hull_meV_per_atom": 0, "magnetic_order": "ferromagnetic", "kind_of_order_is_decided_in_this_method": false}, "notes_on_the_results": {"notes": ["Spin–orbit coupling is added to the collinear state by second variation. In r²SCAN the spin moments within atomic spheres are Ce 0.31, Rh −0.05 μB.", "Orbital moments within atomic spheres, in second variation, with the spins along a, and positive where parallel to the atom's spin: Ce −0.217; Rh 0.007 μB.", "The remaining notes are on the crystal's structure and ground state.", "The magnetic order is undecided, since the lowest states are too close to rank with confidence. DFT often gives a metal weak moments that the real one lacks, so this one's may not be real."]}, "run_times": {"this_property": ["r²SCAN single point with force-theorem magnetic anisotropy (5 atoms, 500 k-points, spin-polarised): 26 s on 4 vCPUs (AMD EPYC)."]}}